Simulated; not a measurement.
{"material": "amorphous SiO₂/largely crystalline HfO₂ with an oxide layer of 50% Ga and 50% In", "family": "dipole layers between amorphous silica and largely crystalline hafnia", "design": {"dopant": "Ga", "codopant": "In", "share": 50}, "added_cations_1e14_per_cm2": {"Ga": 3.63, "In": 3.63}, "method": "Learned potentials made this structure. NEP89 quenched the two films, and PET-MAD relaxed them, and then, with every mass set to 25 u, melted the middle of the stack at 5000 K, held it at 3200 K for 4.5 ps, cooled it to 1400 K in 9 ps and then to 100 K, and relaxed it. r²SCAN at 500 eV (PAW, Γ point, dipole correction) then relaxed it for up to 12 steps, towards 0.12 eV/Å. Atoms tagged 0 stayed where the potentials put them, and those tagged 2 moved as one body. The undoped stacks' and crystalline oxides' values were calculated beforehand in the DFT code, with the same PAW files. A threshold shift is the vacuum step of a blank, which is the same stack with a layer of HfO₂, less this stack's.", "check_against_measurements": "This method missed its check: for six elements, differences between mean shifts were 0.32 V off, where 0.25 was allowed and predicting no change gives 0.44. That supports a large change's direction, and not its size. The other quantities are unchecked. No measured shift was compared for Ga. No measured shift was compared for In.", "limits": "There is no silicon channel, gate metal or fixed charge, and the layer was put at the interface by hand. The potentials have no explicit long-range electrostatics. PET-MAD's energies favour large dipoles more than r²SCAN's do, so it probably exaggerates differences between layers. The slab's free faces can set its gap. The melt's height is fixed by an assumed volume for each oxide, which the added thickness mostly repeats.", "note": "This is one small glass. Its step scatters from glass to glass by 0.6 to 1.2 V, depending on the layer, so only the mean of many is a prediction. A state's shares are as the DFT code divides it among the atoms, and another division would give other shares.", "zero_of_the_shifts": "The blank only adds HfO₂ to HfO₂, which should shift nothing, yet its vacuum step lies 0.26 ± 0.05 V from that of the stack with no layer, for an unknown cause. So the zero of these shifts is unsure by about that much, and those from the blank were mostly more negative than the measured ones. This layer's mean shift is negative from the blank and positive from the stack with no layer, so the calculation doesn't show which way it moves a threshold.", "threshold_shift_of_all_cells_V": {"mean": -0.091, "standard_error": 0.069, "cells": 128, "mean_from_the_stack_with_no_layer": 0.173}, "r2SCAN": {"vacuum_step_hafnia_less_silica_eV": -0.871, "slab_gap_eV": 3.163, "highest_filled_state_shares": {"O": 0.96, "Si": 0.0, "Hf": 0.04, "In": 0.0, "Ga": 0.0}, "lowest_empty_state_shares": {"O": 0.58, "Si": 0.02, "Hf": 0.07, "In": 0.29, "Ga": 0.04}, "threshold_shift_V": -1.128, "largest_force_left_eV_per_angstrom": 1.356, "dopants": {"Ga": {"effective_coordination_number": 3.99, "oxygen_bond_angstrom": 1.868, "share_of_its_oxygens_on_Si": 0.64, "share_of_its_oxygens_on_Hf": 0.43}, "In": {"effective_coordination_number": 5.07, "oxygen_bond_angstrom": 2.15, "share_of_its_oxygens_on_Si": 0.06, "share_of_its_oxygens_on_Hf": 0.94}}, "Si_O_Si_bridges": 42, "oxygens_on_one_Si": 12, "O_O_bonds": 0}, "HSE06_on_that_structure": {"vacuum_step_hafnia_less_silica_eV": -0.911, "slab_gap_eV": 4.24}, "structure_from_the_learned_potentials": {"cell_angstrom": [10.5, 10.5, 29.0], "elements": "O O O O Si O O Si O O O Si O O Si O O Si O O O O O O O O O O Si O Si O Si O O Si O Si O O O O Si O Si O O Si O O Si Si Si O O Si O O O O O Si Si O Si Si O Si Si Si O O O O O O O O O O O Hf Hf O Hf Hf O O O O O O O O O O O O O Hf O Hf O Hf O O O Hf O O O O Hf O O O O O Hf O Hf O Hf Hf Hf Hf Hf Hf Hf Hf O O O Hf Hf O O Hf O O O Hf O Hf O In O In Ga Ga O In O O In Ga O O O O O O O Ga", "tags": "10111101010011110011001101001001100010001001010101010111000000010100100111211111222121211122212122222212121112221111221211211111212212222222111211111111111111111111", "positions_angstrom": [[1.398, 1.93, 10.131], [8.316, 8.392, 5.602], [5.369, 4.431, 12.457], [1.902, 0.364, 12.122], [2.53, 1.623, 11.291], [8.358, 4.942, 12.31], [6.318, 6.711, 5.424], [7.596, 6.27, 15.798], [1.421, 1.264, 5.678], [6.365, 0.827, 10.43], [6.534, 1.057, 6.103], [5.37, 5.598, 6.116], [4.553, 9.311, 10.496], [4.371, 5.125, 9.826], [8.59, 9.129, 11.675], [9.946, 10.24, 15.765], [9.181, 1.003, 5.744], [1.27, 0.757, 8.975], [7.701, 10.283, 12.385], [7.795, 2.43, 12.25], [0.269, 9.429, 5.879], [5.67, 9.144, 5.911], [9.167, 6.212, 10.202], [3.273, 7.421, 9.287], [2.613, 5.385, 7.719], [6.596, 6.112, 10.847], [7.86, 4.992, 8.28], [8.038, 2.604, 7.461], [5.121, 5.562, 11.228], [3.978, 0.631, 5.879], [2.709, 4.539, 6.335], [2.412, 4.971, 13.822], [3.595, 8.021, 10.772], [3.137, 3.019, 6.632], [5.168, 0.045, 8.176], [8.206, 8.943, 8.503], [1.139, 9.871, 9.783], [0.126, 0.5, 6.261], [1.202, 4.577, 5.742], [2.591, 0.856, 8.048], [9.551, 8.895, 18.043], [9.595, 8.329, 7.924], [6.825, 8.054, 6.185], [4.294, 6.887, 11.713], [2.78, 1.459, 6.547], [3.847, 1.288, 10.411], [8.992, 4.563, 5.94], [8.093, 6.285, 11.414], [10.44, 6.802, 5.95], [0.395, 3.601, 12.422], [10.389, 5.257, 6.423], [1.187, 9.586, 11.386], [3.793, 6.082, 8.559], [10.18, 9.397, 11.927], [9.385, 3.565, 9.905], [6.79, 1.108, 12.0], [3.939, 5.173, 5.447], [8.042, 10.459, 7.937], [7.034, 8.044, 7.814], [0.086, 0.824, 7.874], [4.993, 6.322, 7.516], [9.786, 8.22, 6.309], [7.77, 4.099, 6.93], [8.218, 9.018, 10.099], [9.235, 4.966, 9.15], [4.972, 0.241, 9.812], [6.305, 4.276, 6.272], [5.329, 0.082, 6.553], [1.605, 3.627, 13.459], [7.97, 1.132, 6.826], [10.423, 5.112, 8.057], [2.206, 8.349, 11.548], [4.664, 2.03, 17.829], [9.872, 7.129, 19.934], [5.777, 7.071, 23.522], [1.58, 8.546, 17.485], [7.108, 3.7, 19.44], [1.832, 3.633, 19.04], [1.969, 1.657, 17.438], [6.326, 2.933, 14.588], [8.54, 1.82, 21.76], [1.82, 8.816, 23.148], [4.406, 0.068, 22.049], [9.945, 3.433, 19.936], [9.654, 3.57, 22.049], [5.788, 5.29, 19.436], [5.818, 5.314, 21.566], [7.009, 8.594, 17.666], [8.975, 7.149, 16.192], [7.946, 5.031, 14.879], [8.219, 7.066, 23.574], [2.967, 0.067, 23.573], [3.291, 5.318, 21.761], [2.156, 5.523, 16.796], [0.526, 7.069, 23.52], [4.711, 3.553, 20.016], [5.777, 3.567, 23.524], [0.57, 8.816, 21.563], [2.968, 3.567, 23.576], [1.819, 5.317, 23.148], [8.219, 0.067, 23.572], [7.072, 8.816, 23.15], [6.543, 7.326, 15.192], [1.82, 1.815, 23.148], [1.847, 6.896, 19.39], [0.568, 5.318, 21.562], [9.739, 5.321, 18.094], [0.644, 8.879, 19.417], [4.571, 7.076, 19.864], [3.29, 1.819, 21.76], [8.542, 8.817, 21.759], [8.539, 5.318, 21.758], [8.537, 7.064, 18.354], [9.789, 1.756, 17.722], [6.904, 10.43, 15.939], [4.468, 8.732, 17.987], [8.218, 3.569, 23.576], [5.818, 1.809, 21.566], [5.487, 8.734, 16.149], [0.567, 1.808, 21.564], [5.945, 1.956, 19.437], [7.138, 0.12, 19.222], [7.07, 1.816, 23.15], [5.912, 8.819, 19.48], [0.113, 8.384, 16.095], [3.281, 6.95, 17.95], [0.702, 5.214, 19.479], [5.664, 1.648, 16.021], [4.405, 3.568, 22.052], [8.182, 0.041, 17.503], [2.968, 7.067, 23.574], [5.818, 8.815, 21.566], [1.908, 0.002, 19.438], [9.656, 0.068, 22.047], [7.071, 5.317, 23.15], [3.29, 8.817, 21.759], [0.527, 3.569, 23.518], [4.406, 7.069, 22.049], [5.778, 0.068, 23.522], [0.527, 0.068, 23.52], [9.984, 0.108, 19.937], [0.702, 1.752, 19.376], [7.081, 7.014, 19.707], [9.656, 7.068, 22.047], [4.386, 10.491, 16.045], [8.631, 3.553, 18.095], [7.216, 5.72, 17.346], [0.557, 1.411, 15.967], [2.452, 6.318, 15.093], [7.157, 4.121, 13.504], [4.417, 5.247, 17.971], [3.104, 3.603, 17.227], [5.412, 1.319, 12.826], [3.851, 7.39, 15.898], [3.414, 0.177, 18.008], [9.302, 3.397, 11.661], [8.272, 7.646, 12.267], [4.707, 0.109, 19.873], [7.205, 2.009, 17.425], [1.164, 7.553, 14.739], [1.152, 2.868, 14.796], [2.83, 2.758, 12.502], [3.97, 2.775, 15.322], [4.611, 2.882, 13.54]]}, "structure_after_r2SCAN": {"cell_angstrom": [10.5, 10.5, 29.0], "elements": "O O O O Si O O Si O O O Si O O Si O O Si O O O O O O O O O O Si O Si O Si O O Si O Si O O O O Si O Si O O Si O O Si Si Si O O Si O O O O O Si Si O Si Si O Si Si Si O O O O O O O O O O O Hf Hf O Hf Hf O O O O O O O O O O O O O Hf O Hf O Hf O O O Hf O O O O Hf O O O O O Hf O Hf O Hf Hf Hf Hf Hf Hf Hf Hf O O O Hf Hf O O Hf O O O Hf O Hf O In O In Ga Ga O In O O In Ga O O O O O O O Ga", "tags": "10111101010011110011001101001001100010001001010101010111000000010100100111211111222121211122212122222212121112221111221211211111212212222222111211111111111111111111", "positions_angstrom": [[1.39, 1.911, 10.112], [8.316, 8.392, 5.602], [5.342, 4.286, 12.175], [1.876, 0.315, 12.085], [2.541, 1.519, 11.207], [8.322, 4.943, 12.312], [6.318, 6.711, 5.424], [7.912, 5.847, 15.427], [1.421, 1.264, 5.678], [6.377, 0.831, 10.508], [6.534, 1.057, 6.103], [5.37, 5.598, 6.116], [4.687, 9.245, 10.496], [4.352, 5.079, 9.746], [8.657, 9.068, 11.646], [10.196, 9.939, 15.133], [9.181, 1.003, 5.744], [1.27, 0.757, 8.975], [7.886, 10.289, 12.35], [7.926, 2.407, 12.3], [0.269, 9.429, 5.879], [5.67, 9.144, 5.911], [9.186, 6.197, 10.22], [3.305, 7.436, 9.269], [2.613, 5.385, 7.719], [6.605, 6.086, 10.745], [7.86, 4.992, 8.28], [8.038, 2.604, 7.461], [5.139, 5.497, 11.115], [3.978, 0.631, 5.879], [2.709, 4.539, 6.335], [2.737, 4.667, 13.599], [3.684, 7.988, 10.751], [3.137, 3.019, 6.632], [5.168, 0.045, 8.176], [8.206, 8.943, 8.503], [1.163, 9.852, 9.758], [0.126, 0.5, 6.261], [1.202, 4.577, 5.742], [2.591, 0.856, 8.048], [9.826, 8.602, 17.472], [9.595, 8.329, 7.924], [6.825, 8.054, 6.185], [4.343, 6.818, 11.662], [2.78, 1.459, 6.547], [3.862, 1.166, 10.376], [8.992, 4.563, 5.94], [8.06, 6.256, 11.391], [10.44, 6.802, 5.95], [0.519, 3.866, 12.166], [10.389, 5.257, 6.423], [1.233, 9.506, 11.344], [3.793, 6.082, 8.559], [10.254, 9.206, 11.884], [9.342, 3.555, 9.888], [6.916, 1.073, 12.038], [3.939, 5.173, 5.447], [8.042, 10.459, 7.937], [7.034, 8.044, 7.814], [0.086, 0.824, 7.874], [4.993, 6.322, 7.516], [9.786, 8.22, 6.309], [7.77, 4.099, 6.93], [8.238, 9.016, 10.089], [9.235, 4.966, 9.15], [5.041, 0.188, 9.815], [6.305, 4.276, 6.272], [5.329, 0.082, 6.553], [1.67, 3.552, 13.16], [7.97, 1.132, 6.826], [10.423, 5.112, 8.057], [2.309, 8.338, 11.527], [4.923, 1.601, 17.259], [10.169, 6.808, 19.36], [6.063, 6.742, 22.934], [1.868, 8.285, 16.925], [7.388, 3.289, 18.683], [2.117, 3.286, 18.535], [2.138, 1.273, 16.965], [6.04, 3.301, 14.582], [8.826, 1.49, 21.172], [2.106, 8.487, 22.561], [4.692, -0.261, 21.461], [10.211, 3.127, 19.332], [9.94, 3.241, 21.461], [6.131, 4.948, 18.837], [6.104, 4.985, 20.978], [7.275, 8.26, 17.061], [9.212, 6.837, 15.682], [8.459, 4.401, 14.87], [8.505, 6.737, 22.987], [3.253, -0.262, 22.985], [3.577, 4.989, 21.173], [2.342, 5.23, 16.464], [0.812, 6.74, 22.933], [5.01, 3.234, 19.412], [6.063, 3.238, 22.936], [0.856, 8.487, 20.976], [3.254, 3.238, 22.989], [2.105, 4.988, 22.561], [8.505, -0.262, 22.985], [7.358, 8.487, 22.562], [6.775, 6.697, 14.665], [2.106, 1.486, 22.561], [2.114, 6.61, 18.892], [0.854, 4.989, 20.974], [9.95, 5.013, 17.524], [0.926, 8.587, 18.865], [4.871, 6.737, 19.271], [3.576, 1.49, 21.172], [8.828, 8.488, 21.172], [8.825, 4.989, 21.171], [8.817, 6.795, 17.867], [9.96, 1.401, 17.144], [7.048, 10.008, 15.227], [4.771, 8.4, 17.433], [8.504, 3.24, 22.988], [6.104, 1.48, 20.979], [5.762, 8.313, 15.576], [0.853, 1.479, 20.977], [6.191, 1.613, 18.875], [7.392, -0.148, 18.515], [7.356, 1.486, 22.563], [6.208, 8.533, 18.905], [0.341, 8.107, 15.589], [3.579, 6.626, 17.525], [0.959, 4.878, 18.864], [5.731, 1.242, 15.341], [4.691, 3.24, 21.465], [8.381, -0.244, 16.775], [3.254, 6.738, 22.986], [6.104, 8.486, 20.978], [2.185, -0.324, 18.939], [9.942, -0.261, 21.46], [7.357, 4.988, 22.563], [3.576, 8.488, 21.171], [0.813, 3.24, 22.93], [4.692, 6.74, 21.462], [6.064, -0.261, 22.934], [0.813, -0.261, 22.933], [10.234, -0.222, 19.362], [0.898, 1.438, 18.814], [7.382, 6.763, 19.22], [9.942, 6.739, 21.459], [4.546, 10.045, 15.476], [8.832, 3.257, 17.219], [7.42, 5.454, 16.976], [0.778, 1.151, 15.446], [2.658, 6.076, 14.791], [7.308, 3.884, 13.491], [4.7, 4.907, 17.429], [3.402, 3.247, 16.832], [5.687, 1.222, 13.075], [4.113, 7.029, 15.419], [3.615, -0.217, 17.428], [9.381, 3.483, 11.642], [8.208, 7.628, 12.229], [4.992, -0.243, 19.312], [7.461, 1.649, 16.485], [1.327, 7.16, 14.251], [1.042, 2.71, 14.342], [2.841, 2.701, 12.268], [3.843, 2.316, 14.966], [4.472, 3.12, 13.469]]}, "run_times": ["melt and quench of 2 cells with the learned potential PET-MAD, 64 runs (164 atoms): 2,065 to 4,685 s each on 4 vCPUs (AMD EPYC, Intel Xeon).", "r²SCAN relaxation, 128 runs (164 atoms): 97 to 764 s each on 16 vCPUs (AMD EPYC, Intel Xeon).", "HSE06 single point, 4 runs (164 atoms): 404 to 773 s each on 16 vCPUs (AMD EPYC, Intel Xeon)."]}